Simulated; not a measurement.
{"formula": "YPt2Sn", "space_group": "P2_1/m", "property": "Bader charges", "method": {"name": "r²SCAN, with Bader's analysis of the density", "program": "our DFT code", "known_error": "In our tests on over 100 crystals, our DFT code's and VASP's mean charges of an element differed by 0.01 e in the median, and by about 0.3 e at most, in perchlorates, where our DFT code's match a calculation with all the electrons."}, "notes": ["Sites are numbered by element in the order of the structure's list, and are given only where an element's atoms differ by 0.05 e or more.", "A Bader charge is not an oxidation state: in a salt it's usually smaller, and in an alloy it also counts how the atoms share the space.", "Our own script averages the atoms' charges, and gives any maximum of the density on a bond between two like atoms of a non-metal or metalloid to those atoms.", "Electrons between the atoms, as in an electride, count as an atom's unless the density has a maximum there.", "The values leave out spin–orbit coupling."], "caution": "The crystal's structure or ground state is in some doubt; see the notes after the results.", "values": {"mean_charges_e": {"Y": 1.83, "Pt": -1.25, "Sn": 0.67}, "charges_of_unlike_sites_e": {"Pt1": -1.32, "Pt2": -1.18}, "mean_basin_volumes_Å3": {"Y": 14.7, "Pt": 23.9, "Sn": 18.5}}, "structure": {"cell": {"a": 5.745, "b": 4.33, "c": 7.056, "beta": 112.62}, "sites": [["Y", "2e", 0.2283, 0.25, 0.4299], ["Pt", "2e", 0.6603, 0.25, 0.2532], ["Pt", "2e", 0.6753, 0.25, 0.8246], ["Sn", "2e", 0.1794, 0.25, 0.9026]], "relaxed_in": "r²SCAN", "starting_structure": "a calculated one from the Alexandria database"}, "ground_state": {"method": "r²SCAN", "program": "our DFT code", "energy_above_hull_meV_per_atom": 31, "magnetic_order": "none"}, "notes_on_the_results": {"notes": ["The remaining notes are on the crystal's structure and ground state.", "The crystal lies 31 meV per atom above another structure of this formula, one from the Materials Project in space group P6_3/mmc."]}, "run_times": {"this_property": ["Our DFT code, r²SCAN single point with Bader charges (8 atoms, 560 k-points): 16 s on 16 vCPUs (AMD EPYC)."]}}